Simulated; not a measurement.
{"formula": "Sr4Au3Ge", "space_group": "Pmm2", "property": "relaxed structure and formation energy", "method": {"name": "r²SCAN", "program": "dft", "known_error": "On alloys and other crystals with few anions or none in our tests, it missed measured formation enthalpies by 0.05 eV per atom and volumes by 1.5% on average. Its competing phases and elements may have used any of our builds. Put on one zero, their energies agreed within 0.13 meV per atom in nine of ten, but about one magnetic run in fifty ended in another state."}, "notes": ["A learned potential took the relaxation's first steps, and DFT finished it. No distortion of lower symmetry was looked for, except any that an order of spins or orbitals brings, so the crystal may be unstable against one.", "The values with spin–orbit coupling rest on a further run, with no atom moved. All the others leave it out.", "The hull is built from a list of measured and predicted phases of these elements, in the same method. Most of those were relaxed by a learned potential and then loosely by DFT, which in a few left the potential's cell as it was.", "In our tests the cohesive energies of 22 transition metals missed by 0.4 eV per atom on average, and a compound carries its elements' errors in proportion.", "The states at the Fermi level are averaged over about 0.1 eV.", "A label such as Sr1 counts that element's sites, in the structure's order.", "The formation energy is relative to fcc Sr (ferromagnetic in r²SCAN, unlike the real metal; the moments lower that metal by about 8 meV per Sr atom), fcc Au and diamond Ge.", "Our list of phases has no other structure of this formula, so none was compared."], "structure": {"cell": {"a": 4.349, "b": 4.655, "c": 11.648}, "sites": [["Sr", "1a", 0, 0, 0], ["Sr", "1b", 0, 0.5, 0.2707], ["Sr", "1c", 0.5, 0, 0.4926], ["Sr", "1d", 0.5, 0.5, 0.7779], ["Au", "1a", 0, 0, 0.7104], ["Au", "1b", 0, 0.5, 0.56], ["Au", "1c", 0.5, 0, 0.2087], ["Ge", "1d", 0.5, 0.5, 0.0603]], "relaxed_in": "r²SCAN", "before_relaxation": {"source": "a calculated one from the Alexandria database", "space_group": "Pmm2", "cell": {"a": 4.383, "b": 4.692, "c": 11.731}, "sites": [["Sr", "1a", 0, 0, 0], ["Sr", "1b", 0, 0.5, 0.2723], ["Sr", "1c", 0.5, 0, 0.4937], ["Sr", "1d", 0.5, 0.5, 0.7789], ["Au", "1a", 0, 0, 0.7129], ["Au", "1b", 0, 0.5, 0.5593], ["Au", "1c", 0.5, 0, 0.2093], ["Ge", "1d", 0.5, 0.5, 0.0611]]}}, "values": {"formation_energy_eV_per_atom": -0.744, "energy_above_hull_meV_per_atom": 52, "cohesive_energy_eV_per_atom": 3.41, "band_gap_eV": 0.0, "states_at_fermi_level_per_eV_per_atom": 0.71, "unenhanced_sommerfeld_coefficient_mJ_per_K2_per_mol_of_atoms": 1.67, "density_g_per_cm3": 7.14, "volume_Å3_per_atom": 29.48, "magnetic_order": "none", "formation_energy_with_spin_orbit_eV_per_atom": -0.744, "band_gap_with_spin_orbit_eV": 0.0, "states_at_fermi_level_with_spin_orbit_per_eV_per_atom": 0.72, "dimensions_of_bonding": 3, "is_polar": true, "nearest_neighbours_Å": {"Au–Ge": 2.9, "Au–Au": 2.91, "Sr–Au": 3.26}, "neighbours": {"Sr1": "3 Au (2 at 3.26 and 1 at 3.37 Å), 4 Ge at 3.26 Å and 6 Sr (2 at 3.92 and 4 at 4.10 Å)", "Sr2": "5 Au (4 at 3.27 and 1 at 3.37 Å), 2 Ge at 3.28 Å and 6 Sr (2 at 3.92 and 4 at 4.10 Å)", "Sr3": "7 Au (4 at 3.28, 1 at 3.31 and 2 at 3.34 Å) and 6 Sr (2 at 4.06 and 4 at 4.10 Å)", "Sr4": "6 Au (4 at 3.28 and 2 at 3.34 Å), 1 Ge at 3.29 Å and 6 Sr (2 at 4.06 and 4 at 4.10 Å)", "Au1 and Au2": "2 Au at 2.91 Å (106° apart) and 7 Sr at 3.28 to 3.37 Å", "Au3": "2 Ge at 2.90 Å (107° apart) and 7 Sr (2 at 3.26, 4 at 3.27 and 1 at 3.31 Å)", "Ge": "2 Au at 2.90 Å (107° apart) and 7 Sr (4 at 3.26, 2 at 3.28 and 1 at 3.29 Å)"}, "lowest_mixture_of_other_formulas": [{"formula": "SrAu", "space_group": "P2_1/m", "share_of_atoms": 0.75, "formation_energy_eV_per_atom": -0.822, "structure_is_from": "the Materials Project"}, {"formula": "SrGe", "space_group": "Cmcm", "share_of_atoms": 0.25, "formation_energy_eV_per_atom": -0.721, "structure_is_from": "the Materials Project"}], "energy_above_that_mixture_meV_per_atom": 52}, "notes_on_the_results": {"notes": ["No lower state came from starting with parallel or opposed spins. The first, coarse run had moments, which died in the relaxation."]}, "run_times": {"relaxation_and_ground_state": ["The learned potential PET-MAD, first guess at the structure, which DFT may not use (8 atoms): 10 s on 4 vCPUs (Intel Xeon).", "r²SCAN single point, 6 runs (8 atoms): from 16 s (128 k-points, light settings) to 35 s (384 k-points) on 4 vCPUs, summing to 2.7 min.", "r²SCAN single point, 5 runs (16 atoms, 64 k-points, spin-polarised, light settings): 11 to 25 s each on 16 vCPUs (AMD EPYC), summing to 85 s.", "r²SCAN relaxation, 2 runs (8 atoms, 168 k-points, spin-polarised): 38 s (8 steps) and 48 s (7 steps) on 16 vCPUs (AMD EPYC).", "r²SCAN single point with band energies (8 atoms, 196 k-points, bands at 186 k-points): 22 s on 16 vCPUs (AMD EPYC).", "r²SCAN single point with density of states (8 atoms, 96 k-points, 768-point k-mesh for the density of states): 12 s on 16 vCPUs (AMD EPYC).", "r²SCAN+SOC single point with density of states (8 atoms, 96 k-points, 768-point k-mesh for the density of states): 42 s on 16 vCPUs (AMD EPYC).", "Together these used 77 vCPU-minutes."]}}